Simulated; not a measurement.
{"formula": "Na2NpTi2S6", "space_group": "C2/m", "property": "Mössbauer parameters", "of": {"nucleus": "237Np"}, "method": {"name": "r²SCAN", "program": "dft", "known_error": "In our tests its isomer shifts missed 6 measured ones by 6 mm/s on average, of a range of 92."}, "notes": ["The parameters are for atoms at rest. They are calculated with harder PAW data than usual. Velocities are for the γ ray of 59.54 keV. The coupling is eQVzz, for the ground level's tabulated quadrupole moment Q of +3886 mb (Stone, IAEA, INDC(NDS)-0833, 2021).", "The isomer shift is against NpAl₂, from the density at the nucleus by a straight line that is fitted to the measured shifts of 6 sites. So few sites, of which only one is in a metal, make the known error itself unsure. The one of Np(VI) was missed by 16 mm/s when it was left out of the fit. We haven't compared this nucleus's calculated couplings with measured ones.", "Spin–orbit coupling is left out, which can move the gradients at and beside Np. In our tests it moved some heavy elements' by next to nothing, and Bi's in Bi₂Se₃ by over half.", "The gradients are those of the magnetic state, whose order, uneven filling of the orbitals or slight distortion can give a site a gradient or an asymmetry that the structure's symmetry forbids.", "The remaining notes are on the crystal's structure and ground state.", "A partly filled 5f shell has several states in r²SCAN, and a calculation can end in one that is up to 0.1 eV per atom above the lowest, with another gap and another ranking of the magnetic orders.", "The ground state's moments on neptunium are the spins alone, without the orbital moments that spin–orbit coupling brings. The real moments on neptunium, and their order, may be quite different, or they may vanish.", "r²SCAN puts the filled 5f levels of neptunium too high and the empty ones too low, which can close a gap, and then makes its magnetic order unreliable.", "r²SCAN can give a metal moments that are too large, or that the real one lacks, and can choose the wrong order."], "caution": "The crystal's structure or ground state is in some doubt; see the notes after the results.", "structure": {"cell": {"a": 6.326, "b": 11.234, "c": 7.051, "beta": 108.03}, "sites": [["Na", "4g", 0, 0.1604, 0], ["Np", "2c", 0, 0, 0.5], ["Ti", "4h", 0, 0.3285, 0.5], ["S", "4i", 0.2897, 0, 0.2903], ["S", "8j", 0.2461, 0.1784, 0.7141]], "relaxed_in": "r²SCAN", "starting_structure": "a calculated one from the Alexandria database"}, "values": {"sites": {"Np": {"isomer_shift_mm_per_s": 2, "quadrupole_coupling_mm_per_s": null}}}, "ground_state": {"method": "r²SCAN", "program": "dft", "energy_above_hull_meV_per_atom": 49, "magnetic_order": "ferromagnetic", "kind_of_order_is_decided_in_this_method": false}, "notes_on_the_results": {"notes": ["At Np the calculation gives a quadrupole coupling eQVzz of +22.44 mm/s, from Vzz = +11.5 at 71° to its shortest bond (to S) and η = 0.41, with Vzz in 10²¹ V/m².", "No quadrupole coupling is given as a value, since the f shell may be partly filled, and this calculation can't be relied on for which of its orbitals are filled.", "No hyperfine field is given, since at Np it usually comes mostly from the 5f electrons' orbital moment, which needs spin–orbit coupling.", "The remaining notes are on the crystal's structure and ground state.", "The magnetic order is undecided, since the lowest states are too close to rank with confidence.", "The ground state's bands, in r²SCAN, touch or overlap only slightly, and that functional can close a real gap.", "Spin–orbit coupling takes the ground state's density of states at the Fermi level from 0.12 to 0.16 per eV per atom."]}, "run_times": {"this_property": ["r²SCAN single point with electric field gradients, 2 runs (11 atoms, spin-polarised, 800 eV cutoff): 4.4 min (448 k-points) and 7.5 min (900 k-points) on 16 vCPUs (Intel Xeon)."]}}